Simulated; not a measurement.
{"formula": "Na2PtSe2", "space_group": "Cmc2_1", "property": "point defect", "of": {"defect": "Dy on Na's site", "site": ["Na", "4a", 0, 0.0618, 0]}, "method": {"name": "HSE06 supercell at one k-point, with the atoms held where r²SCAN left them after a search in PBEsol, and corrected for its size, with the 4f electrons of Dy held in the core, as many as Dy³⁺ has, with a higher spin's energy counted from its closed shell's by a second code", "program": "VASP 6.6.1, with our DFT code for the band gap and the permittivities, our DFT code for the step to the valence-band top, our DFT code for the energy of a higher spin against its closed shell, and pydefect 0.10.1 for the correction", "known_error": "This sort of defect wasn't checked systematically, but donors' levels deeper than 0.1 eV were 0.3 eV from measured ones on average, and anion vacancies' 0.5 eV; any level at which the 4f shell of Dy gains or loses an electron is missing, and so is any charge that needs one. Any check of this hybrid's levels against measurement, here or in the notes, used r²SCAN's step from the supercell's highest filled level to the valence-band top. None was repeated with the hybrid's own step, which is used here. That step is calculated in our DFT code, and is taken to be the same in VASP. None of those checks against measurement had a state whose energy was counted from its closed shell's by a second code, as one is here."}, "notes": ["Charges from +2 to 0 were calculated, in a supercell of 50 atoms whose images lie 10.7 Å apart. There, at one mean-value k-point, away from Γ, VASP relaxed eleven defect structures with PBEsol, and then, with r²SCAN, the best at each charge that the defect held. A relaxation stops, often at its first step in the second functional, once it is predicted to gain under 4 meV more in the first or 8 meV in the second, and that gain is counted. One that runs out of steps may have up to 50 meV left. The size correction (after Kumagai and Oba) uses a static permittivity of 7.9 to 16.2 by axis. Of two sites it is on the one that is lowest at a charge of +2, by 0.05 eV in PBEsol. Its other charges were started only there, and on another site its levels may differ.", "The remaining notes are on the crystal's structure and ground state.", "The gap in r²SCAN is typically 20 to 30% too narrow, by our tests."], "caution": "Some of these results are doubtful; see the notes after them.", "values": {"host_band_gap_eV": 1.83, "stable_charges": [2, 1, 0], "further_charges_may_be_stable": true, "transition_levels": [{"charges": "+2/+1", "above_valence_band_eV": null, "below_conduction_band_eV": null}, {"charges": "+1/0", "above_valence_band_eV": null, "below_conduction_band_eV": null}]}, "structure": {"cell": {"a": 3.709, "b": 10.748, "c": 11.309}, "sites": [["Na", "4a", 0, 0.0618, 0], ["Na", "4a", 0, 0.3253, 0.2287], ["Pt", "4a", 0, 0.3632, 0.882], ["Se", "4a", 0, 0.0511, 0.2611], ["Se", "4a", 0, 0.2225, 0.503]], "relaxed_in": "r²SCAN", "starting_structure": "a calculated one from the Materials Project"}, "ground_state": {"method": "r²SCAN", "program": "our DFT code", "energy_above_hull_meV_per_atom": 0, "magnetic_order": "none"}, "notes_on_the_results": {"notes": ["VASP then ran HSE06 on three of the defect's structures and on the perfect cell, with the atoms held. Those are the states that were stable in r²SCAN or might become so, and the hybrid hasn't tested any other charge. The valence-band top is the perfect cell's highest level, moved by HSE06's own step from its k-point to the true top, and the gap of 1.8 eV is HSE06's by our DFT code. These values leave out spin–orbit coupling, which narrows the ground state's gap by 0.02 eV. The step from the perfect cell's highest filled level to the valence-band top is 0.20 eV, by two HSE06 runs in our DFT code on r²SCAN's structures: the perfect supercell at its one k-point, and the crystal's own cell on a k-mesh. Having only one k-point shifts that level, usually downwards through the exact exchange, and counting the step from it cancels that error.", "A carrier is widely spread in the hybrid. In so small a cell its exchange with itself and the size correction then make its level too deep, so that isn't settled.", "As the Fermi level rises through the gap, the defect's charge goes from +2 to +1, then 0. (+2/+1) isn't settled, and came out 1.25 eV above the valence-band top and 0.57 eV below the conduction-band bottom. (+1/0) isn't settled, and came out 1.64 eV above the valence-band top and 0.18 eV below the conduction-band bottom. No negative state was found to be stable in the gap.", "Counting from the valence-band top, the study from r²SCAN's energies, in the same gap, has (+2/+1) at 1.35 eV; (+1/0) at 1.49 eV.", "At a charge of +2, it has 5 Se at 2.86 to 2.96 Å and 3 Pt at 3.03 to 3.24 Å, where Na had 5 Se at 2.95 to 3.06 Å and 3 Pt at 3.13 to 3.50 Å. At a charge of +1, with one unpaired electron and 53% of the atoms' spin on three Pt, it has 5 Se at 2.85 to 2.97 Å and 3 Pt at 3.00 to 3.24 Å, where Na had 5 Se at 2.95 to 3.06 Å and 3 Pt at 3.13 to 3.50 Å. At a charge of 0, with two unpaired electrons, it has 5 Se at 2.84 to 2.92 Å and 3 Pt at 3.01 to 3.33 Å, where Na had 5 Se at 2.95 to 3.06 Å and 3 Pt at 3.13 to 3.50 Å.", "Where a closed shell's last filled and first empty orbitals lay close in energy and were at least partly localised, our DFT code relaxed it in r²SCAN both without spin and as a triplet. For the charge of 0, where they lay 0.29 eV apart, the triplet was then relaxed in VASP too, and there it lies 0.20 eV lower than the closed shell once the spread carriers have moved with the band edges (0.05 eV higher before), and so takes its place. So the spin at 0 is unsure in r²SCAN. Our DFT code then ran HSE06 on both spins, each held at its own structure in r²SCAN. The higher spin's energy is VASP's for the closed shell plus our DFT code's difference, and its atoms' spins are our DFT code's, by Hirshfeld's partition. In HSE06 the triplet at 0 is no higher or lower than the closed shell, and takes its place. That is too near for HSE06 to settle the spin. No state with opposed spins and no net moment was sought.", "At a charge of 0 a carrier has a wide orbital, which in so small a cell gains up to 0.12 eV too much by exchange with itself, so it may be bound that much less.", "The 4f electrons of Dy are held in the core, so any band edge, level or trapping that they would bring is left out. This method has missed carriers that trap themselves on low-spin Co in its oxides, so it may miss one on Pt here, and a level near a band edge may in truth be deeper. No run was made at a negative charge, since the search stops where PBEsol shows no level of the defect's own for more electrons, so such a state isn't ruled out.", "Each charge's spin was chosen at a k-point that splits degenerate levels, and in PBEsol unless another came close there or a triplet was run as above, so a higher one may be the true one. Only the nearest neighbours are listed, so longer bonds may be left out.", "The remaining notes are on the crystal's structure and ground state.", "An estimate puts this formula's other structure higher. It rests on a stored DFT result in our DFT code's r²SCAN+rVV10, shifted by a fit to the scale of our DFT code's r²SCAN. Only the shift depends on a structure that a learned potential relaxed."]}, "run_times": {"this_property": ["Our DFT code, r²SCAN single point (10 atoms, 48 k-points): 9 s on 4 vCPUs (AMD EPYC).", "Our DFT code, HSE06 single point with band energies (10 atoms, 96 k-points, bands at 4 k-points): 2.0 min on 16 vCPUs (AMD EPYC).", "Our DFT code, r²SCAN single point with band energies (10 atoms, 96 k-points, bands at 4 k-points): 14 s on 4 vCPUs (AMD EPYC).", "Our DFT code, r²SCAN DFPT Γ-point phonons, permittivity and Born charges with their ground state (10 atoms, 80 k-points, further k-points of its own for the field's response): 51 s on 16 vCPUs (AMD EPYC).", "pydefect, finite-size charge corrections, 10 runs: 2 to 4 s each on 4 vCPUs (Intel Xeon), summing to 25 s.", "Our DFT code, r²SCAN relaxation of a supercell's atoms, to compare its spins, 2 runs (50 atoms, 1 k-point): 42 s (1 step) and 4.7 min (spin-polarised, 4 steps) on 4 vCPUs (Intel Xeon).", "Our DFT code, HSE06 single point of a supercell, to compare its spins, 2 runs (50 atoms, 1 k-point): 2.0 min and 3.7 min (spin-polarised) on 4 vCPUs (Intel Xeon).", "Our DFT code, HSE06 single point of the perfect supercell for the step to the valence-band top (50 atoms, 1 k-point): 40 s on 16 vCPUs (Intel Xeon).", "Our DFT code, HSE06 single point with band edges for the step to the valence-band top (10 atoms, 105 k-points): 65 s on 16 vCPUs (Intel Xeon).", "Its runs, timed or not, include those on the perfect crystal, and the semilocal search for the defect's structures."]}}